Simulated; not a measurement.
{"film": "amorphous In–Ga–Zn oxide (In:Ga:Zn = 1:3:2)", "defect": "one added H", "method": "Plane-wave PAW DFT in VASP 6.6.1, with the potentials In_d, Ga_d_GW, Zn, O and H, at 450 eV, in a periodic amorphous cell of about 72 metal atoms, made self-consistent at the one k-point (¼, ¼, ¼). Each run begins with a rough one in PBEsol, which in a charged cell gives a BRMIX warning, as it starts from neutral atoms. Every run is a single point at a structure that r²SCAN relaxed in our DFT code, in a cell that a learned potential had quenched. A defect's structure is a minimum from a search about one site. It needn't be the lowest there, nor its charge the stable one. The cell has one defect for about 100 O, and a uniform background cancels any charge. Its O are matched to the perfect film's by the least movement, which also names any vacant site, and a distance from the defect is from the nearest of that site and its H. r²SCAN and LAK are meta-GGAs, and HSE06 is a screened hybrid. A quadrupole coupling, as NMR sees it, is C_Q = eQV_zz/h, where V_zz is the largest principal value in size of the electric field gradient at the nucleus, with the atoms at rest and no spin. η is that tensor's asymmetry, from 0 to 1, and near 1 the sign of C_Q means little. Q is 2.85783 for ²H, −25.58 for ¹⁷O, 772 for ¹¹⁵In, 107 for ⁷¹Ga and 122 for ⁶⁷Zn, in mb (Pyykkö, Mol. Phys. 116, 1328, 2018), the last good to 8%. The cores are frozen, so their polarisation is left out. The atoms described are any H, any hydroxyl's O, the nearest metal to any H on metal and, where electrons are trapped, the nearby metal or pair of metals whose spheres gain most s electrons in r²SCAN. Beside an H, those must also match the metals that hold the electrons in our DFT code. If that leaves no O or no metal, the most changed one is added, which is that within 4 Å whose 1s level the defect moves most, up or down. In, Ga and Zn count as bonded to O within 2.65, 2.35 and 2.5 Å, and to H within 2.45, 2.2 and 2.25, and H to O within 1.3.", "film's_making": "The film is modelled by 8 cubic, periodic and stoichiometric cells of 168 atoms, with no surface and no hydrogen of their own. A learned potential cooled each from a melt, at 10 K/ps from 1,900 to 700 K, at no pressure. r²SCAN relaxed the cells to zero pressure, though a cube keeps a shear stress of about 1 GPa, and aged them: it put a vacancy (neutral, and +2) or a proton at each O, or a hydride beside each metal atom, relaxed, undid that and relaxed again, and kept any form that was over 0.04 eV lower with no O–O or metal–metal bond. A wider search can still find lower ones. A sputtered or ALD film isn't made so, and its structure may differ.", "known_errors": "Against PySCF's r²SCAN with all electrons in 11 small molecules, the gradients at In, Ga and Zn were on average 10 to 12% too small with the usual potentials, and 2 to 4% with semicore ones, which free the next s and p shells. With either they were about 4% too small at O, and 3% too large at H. In four cells of amorphous InGaZnO₄, semicore potentials raised In's by 10%, Ga's by 9% and Zn's by 4%. No value here is corrected for that. In five defects' cells with the usual potentials, a cutoff of 600 eV or four k-points moved an element's in r²SCAN by under 1% on average. No larger cell was tried, and no second code has repeated a film.", "lab_check": "Against seven measured couplings of Zn, Ga and O in crystalline oxides and hydroxides, r²SCAN's median miss was 20%, which misses our bar of 15%, LAK's 20% and HSE06's 18%. r²SCAN's were 20 to 26% too small at three Ga, 43% at the one Zn, and up to 17% too large at three O. With semicore potentials, which we tried afterwards, its median miss was 18%. We found none at In or H, or in a film.", "series": "Quadrupole couplings: added H atoms in amorphous In–Ga–Zn oxide (In:Ga:Zn = 1:3:2)", "cell": {"name": "cell 2, site 167", "atoms_with_no_defect": "In12 Ga36 Zn24 O96", "side_Å": 12.81, "film's_density_g/cm³": 5.48}, "charge": "−1", "hydrogen_is": "H on metal", "atoms_within_4_Å_of_the_defect_or_described_below,_by_their_numbers_in_this_cell,_xyz_in_Å": "H 168: 0.00 0.00 0.00; Ga 18: -0.41 0.83 1.36; Zn 54: 0.63 0.92 -1.72; Ga 44: -2.35 -0.52 -1.03; O 143: -1.21 -0.03 -2.36; O 123: -2.55 0.77 0.29; O 111: 1.50 0.70 2.13; O 110: -0.37 2.60 0.70; O 152: -1.19 -0.70 2.36; O 125: 2.16 1.55 -0.68; O 101: -1.89 -2.18 -0.41; Ga 40: -1.27 -2.28 1.35; Ga 30: 2.81 0.64 0.74; O 167: 0.45 -2.90 1.40; O 145: 2.98 -1.20 0.85; O 80: 1.46 -0.31 -3.01; Zn 69: -1.72 2.82 -0.73; Zn 59: 1.38 3.13 0.02; O 78: -0.36 2.55 -2.29; In 4: 2.02 -1.98 2.54; O 150: -1.01 1.90 3.17", "about_this_form": ["A wider search in r²SCAN has since found a lower form at this site and charge.", "This form came from a search for H on metal, which usually isn't the lowest at this charge: in r²SCAN a hydroxyl beside a metal–metal bond is often lower."], "nuclei": [{"nucleus": "²H of atom 168", "is": "an H on metal", "neighbours_(and_how_many_O_each_metal_has)": "Ga at 1.65 Å (4 O), Zn at 2.05 Å (4 O); nearest O at 2.65 and 2.68 Å", "C_Q_MHz": {"r²SCAN": 0.053, "LAK": 0.055, "HSE06": 0.055}, "η": {"r²SCAN": 0.14, "LAK": 0.15, "HSE06": 0.15}}, {"nucleus": "¹⁷O of atom 152", "is": "the most changed O within 4 Å", "neighbours_(and_how_many_O_each_metal_has)": "Ga at 1.88 Å (4 O), Ga at 1.98 Å (4 O), Zn at 2.03 Å (4 O)", "from_the_defect_Å": 2.73, "in_the_perfect_film": "Ga at 1.87 Å (4 O), Ga at 1.89 Å (4 O), Zn at 2.01 Å (4 O)", "moved_from_there_Å": 0.18, "in_the_perfect_film_in_r²SCAN": {"C_Q_MHz": 5.6, "η": 0.69}, "C_Q_MHz": {"r²SCAN": 5.08, "LAK": 4.87, "HSE06": 5.21}, "η": {"r²SCAN": 0.81, "LAK": 0.81, "HSE06": 0.81}}, {"nucleus": "⁷¹Ga of atom 18", "is": "the nearest metal to an H on metal", "neighbours": "O at 1.89, 1.98, 2.06 and 2.18 Å; H at 1.65 Å; nearest metal Zn at 2.81 Å", "from_the_defect_Å": 1.65, "in_the_perfect_film": "O at 1.80, 1.87, 1.87 and 1.92 Å; nearest metal Zn at 2.83 Å", "moved_from_there_Å": 0.44, "in_the_perfect_film_in_r²SCAN": {"C_Q_MHz": -19.6, "η": 0.56}, "C_Q_MHz": {"r²SCAN": 25.2, "LAK": 25.5, "HSE06": 25.8}, "η": {"r²SCAN": 0.49, "LAK": 0.48, "HSE06": 0.49}}], "other_atoms_within_4_Å": {"columns": "the atom (and its neighbours), its distance from the defect in Å, C_Q in MHz in the perfect film in r²SCAN, the same here in r²SCAN, LAK and HSE06, and η here in r²SCAN", "rows": ["Zn 54 (4 O and 1 H, was 4 O) 2.05 32.3 24.1 24.6 24.4 0.13", "Ga 44 (4 O) 2.62 12.4 11.1 11.2 11.4 0.34", "O 143 (InGaZn2) 2.65 -3.15 -3.18 -3.04 -3.33 0.21", "O 123 (Ga2Zn, was Ga2Zn2) 2.68 -3.92 4.15 4.00 4.24 0.79", "O 111 (Ga2Zn) 2.70 3.82 3.73 3.53 3.85 0.65", "O 110 (GaZn3, was GaZn2) 2.72 -4.23 3.36 3.22 3.43 0.44", "O 125 (GaZn2) 2.74 4.44 4.59 4.34 4.62 0.67", "O 101 (Ga2Zn) 2.91 5.96 5.99 5.59 6.16 0.31", "Ga 40 (4 O) 2.93 15.8 17.7 17.8 18.4 0.45", "Ga 30 (4 O) 2.97 -22.2 -21.6 -21.6 -22.6 0.61", "O 167 (InGaZn) 3.25 5.28 5.27 4.86 5.49 0.34", "O 145 (InGa2) 3.32 4.91 5.06 4.66 5.31 0.27", "O 80 (InGaZn) 3.36 4.68 4.76 4.35 4.97 0.88", "Zn 69 (5 O) 3.38 26.6 28.0 28.6 28.3 0.34", "Zn 59 (4 O) 3.42 -20.3 23.0 23.2 23.5 0.70", "O 78 (InZn3) 3.44 -2.63 -3.04 -2.78 -3.25 0.41", "In 4 (5 O) 3.80 331 389 385 408 0.58", "O 150 (Ga2Zn2, was Ga2Zn) 3.83 5.40 -3.61 -3.47 -3.77 0.91"]}, "run_times": ["r²SCAN ground state, with core levels and field gradients, in VASP, 2 runs (168 to 169 atoms): 660 to 683 s each on 16 vCPUs (AMD EPYC).", "LAK ground state, with core levels and field gradients, in VASP (169 atoms): 896 s on 16 vCPUs (AMD EPYC).", "HSE06 ground state, with core levels and field gradients, in VASP (169 atoms): 4,080 s on 16 vCPUs (AMD EPYC)."]}